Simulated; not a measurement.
{"film": "amorphous In–Ga oxide (In:Ga = 1:1)", "defect": "one H in an oxygen vacancy", "method": "Plane-wave PAW DFT in VASP 6.6.1, with the potentials In_d, Ga_d_GW, Zn, O and H, at 450 eV, in a periodic amorphous cell of about 72 metal atoms, made self-consistent at the one k-point (¼, ¼, ¼). Each run begins with a rough one in PBEsol, which in a charged cell gives a BRMIX warning, as it starts from neutral atoms. Every run is a single point at a structure that r²SCAN relaxed in our DFT code, in a cell that a learned potential had quenched. A defect's structure is a minimum from a search about one site. It needn't be the lowest there, nor its charge the stable one. The cell has one defect for about 100 O, and a uniform background cancels any charge. Its O are matched to the perfect film's by the least movement, which also names any vacant site, and a distance from the defect is from the nearest of that site and its H. r²SCAN and LAK are meta-GGAs, and HSE06 is a screened hybrid. A quadrupole coupling, as NMR sees it, is C_Q = eQV_zz/h, where V_zz is the largest principal value in size of the electric field gradient at the nucleus, with the atoms at rest and no spin. η is that tensor's asymmetry, from 0 to 1, and near 1 the sign of C_Q means little. Q is 2.85783 for ²H, −25.58 for ¹⁷O, 772 for ¹¹⁵In, 107 for ⁷¹Ga and 122 for ⁶⁷Zn, in mb (Pyykkö, Mol. Phys. 116, 1328, 2018), the last good to 8%. The cores are frozen, so their polarisation is left out. The atoms described are any H, any hydroxyl's O, the nearest metal to any H on metal and, where electrons are trapped, the nearby metal or pair of metals whose spheres gain most s electrons in r²SCAN. Beside an H, those must also match the metals that hold the electrons in our DFT code. If that leaves no O or no metal, the most changed one is added, which is that within 4 Å whose 1s level the defect moves most, up or down. In, Ga and Zn count as bonded to O within 2.65, 2.35 and 2.5 Å, and to H within 2.45, 2.2 and 2.25, and H to O within 1.3.", "film's_making": "The film is modelled by 8 cubic, periodic and stoichiometric cells of 180 atoms, with no surface and no hydrogen of their own. A learned potential cooled each from a melt, at 10 K/ps from 1,900 to 700 K, at no pressure. r²SCAN relaxed the cells to zero pressure, though a cube keeps a shear stress of about 1 GPa, and aged them: it put a vacancy (neutral, and +2) or a proton at each O, or a hydride beside each metal atom, relaxed, undid that and relaxed again, and kept any form that was over 0.04 eV lower with no O–O or metal–metal bond. A wider search can still find lower ones. A sputtered or ALD film isn't made so, and its structure may differ.", "known_errors": "Against PySCF's r²SCAN with all electrons in 11 small molecules, the gradients at In, Ga and Zn were on average 10 to 12% too small with the usual potentials, and 2 to 4% with semicore ones, which free the next s and p shells. With either they were about 4% too small at O, and 3% too large at H. In four cells of amorphous InGaZnO₄, semicore potentials raised In's by 10%, Ga's by 9% and Zn's by 4%. No value here is corrected for that. In five defects' cells with the usual potentials, a cutoff of 600 eV or four k-points moved an element's in r²SCAN by under 1% on average. No larger cell was tried, and no second code has repeated a film.", "lab_check": "Against seven measured couplings of Zn, Ga and O in crystalline oxides and hydroxides, r²SCAN's median miss was 20%, which misses our bar of 15%, LAK's 20% and HSE06's 18%. r²SCAN's were 20 to 26% too small at three Ga, 43% at the one Zn, and up to 17% too large at three O. With semicore potentials, which we tried afterwards, its median miss was 18%. We found none at In or H, or in a film.", "series": "Quadrupole couplings: single H atoms in oxygen vacancies in amorphous In–Ga oxide (In:Ga = 1:1)", "cell": {"name": "cell 5, site 135", "atoms_with_no_defect": "In36 Ga36 O108", "side_Å": 13.21, "film's_density_g/cm³": 6.02}, "charge": "−1", "hydrogen_is": "H on metal", "metals_about_the_vacant_site_in_the_perfect_film": "In3Ga", "atoms_within_4_Å_of_the_defect_or_described_below,_by_their_numbers_in_this_cell,_xyz_in_Å": "the vacant site: -0.60 0.55 0.41; H 179: 0.00 0.00 0.00; O 148: -1.86 0.86 1.22; Ga 61: 0.42 -0.74 1.37; In 24: 1.50 1.50 -0.26; O 117: 2.07 0.23 1.34; O 164: 0.00 2.96 -0.08; In 9: -1.15 2.80 1.65; In 16: -0.59 -0.44 -2.53; O 73: 0.04 -2.51 0.84; In 27: -3.14 0.48 -0.35; O 119: 0.99 -1.67 -1.84; O 123: 0.74 1.31 -2.23; O 160: -1.90 1.37 -1.98; O 134: -2.13 -1.36 -1.32; O 163: -0.18 -0.66 3.08; In 30: -2.25 -0.23 2.91; O 144: 0.69 2.46 2.68; Ga 40: -0.50 2.94 -1.89; Ga 56: 1.12 -3.17 -0.69; O 103: 3.40 0.40 -1.01; Ga 69: 2.86 -1.23 -1.96; O 135: -3.25 -1.69 1.62; O 140: 2.84 -2.37 -0.17; In 34: -2.21 -3.00 0.17; O 130: -3.03 3.44 1.10", "about_this_form": ["A wider search in r²SCAN has since found a lower form at this site and charge.", "In r²SCAN this form's highest filled level lies over the conduction edge or within 0.3 eV of it, so in a larger cell the band may take its electrons.", "Its H is bonded as at charge +1, and metals nearby trap the two further electrons. Except in Ga-rich films with no In, such forms nearly always lie over their site's form at +1 in HSE06, even with the Fermi level at the conduction edge.", "The film doesn't go back once this defect is undone, so its changes include a lasting rearrangement."], "nuclei": [{"nucleus": "²H of atom 179", "is": "an H on metal", "neighbours_(and_how_many_O_each_metal_has)": "Ga at 1.61 Å (3 O), In at 2.14 Å (5 O); nearest O at 2.39 and 2.48 Å", "C_Q_MHz": {"r²SCAN": 0.062, "LAK": 0.065, "HSE06": 0.063}, "η": {"r²SCAN": 0.46, "LAK": 0.46, "HSE06": 0.47}}, {"nucleus": "¹⁷O of atom 160", "is": "the most changed O within 4 Å", "neighbours_(and_how_many_O_each_metal_has)": "Ga at 1.87 Å (5 O), Ga at 2.11 Å (3 O), In at 2.23 Å (6 O), In at 2.30 Å (5 O)", "from_the_defect_Å": 2.84, "in_the_perfect_film": "Ga at 1.80 Å (5 O), In at 2.10 Å (6 O), In at 2.16 Å (5 O)", "moved_from_there_Å": 0.42, "in_the_perfect_film_in_r²SCAN": {"C_Q_MHz": 5.3, "η": 0.61}, "C_Q_MHz": {"r²SCAN": 2.19, "LAK": 1.99, "HSE06": 2.34}, "η": {"r²SCAN": 0.63, "LAK": 0.63, "HSE06": 0.63}}, {"nucleus": "⁷¹Ga of atom 61", "is": "the nearest metal to an H on metal", "neighbours": "O at 1.81, 1.89 and 1.91 Å; H at 1.61 Å; nearest metal In at 2.97 Å", "from_the_defect_Å": 1.61, "in_the_perfect_film": "O at 1.83, 1.87, 1.88 and 1.89 Å; nearest metal In at 3.09 Å", "moved_from_there_Å": 0.08, "in_the_perfect_film_in_r²SCAN": {"C_Q_MHz": -11.9, "η": 0.97}, "C_Q_MHz": {"r²SCAN": 31.0, "LAK": 31.0, "HSE06": 31.6}, "η": {"r²SCAN": 0.73, "LAK": 0.73, "HSE06": 0.74}}, {"nucleus": "⁷¹Ga of atom 40", "is": "a metal with a share of the trapped electrons", "neighbours": "O at 1.87, 2.08 and 2.11 Å; nearest metal In at 2.96 Å", "from_the_defect_Å": 3.32, "in_the_perfect_film": "O at 1.86, 1.91, 1.95, 2.00 and 2.05 Å; nearest metal Ga at 2.83 Å", "moved_from_there_Å": 2.36, "s_electrons_gained_in_r²SCAN": 0.26, "in_the_perfect_film_in_r²SCAN": {"C_Q_MHz": -14.3, "η": 0.57}, "C_Q_MHz": {"r²SCAN": -29.5, "LAK": -31.2, "HSE06": -30.9}, "η": {"r²SCAN": 0.7, "LAK": 0.68, "HSE06": 0.68}}], "other_atoms_within_4_Å": {"columns": "the atom (and its neighbours), its distance from the defect in Å, C_Q in MHz in the perfect film in r²SCAN, the same here in r²SCAN, LAK and HSE06, and η here in r²SCAN", "rows": ["O 148 (In3, was In4) 1.53 1.52 4.84 4.57 5.04 0.69", "In 24 (5 O and 1 H, was 5 O) 2.14 -125 -177 -174 -186 0.28", "O 117 (In3Ga) 2.48 -2.95 -2.80 -2.76 -2.79 0.95", "O 164 (In2Ga) 2.52 -4.07 4.29 3.95 4.47 0.25", "In 9 (5 O, was 6 O) 2.62 -201 219 217 234 0.66", "In 16 (5 O) 2.64 202 125 124 131 0.63", "O 73 (InGa3) 2.65 -2.59 -1.58 -1.53 -1.65 0.12", "In 27 (6 O) 2.65 267 -185 -185 -195 0.58", "O 119 (InGa2) 2.68 5.70 5.95 5.60 6.16 0.33", "O 123 (In3Ga, was In3) 2.69 5.59 -1.63 -1.60 -1.72 0.66", "O 134 (In4) 2.85 2.69 -2.42 -2.22 -2.60 0.73", "O 163 (InGa2) 2.96 5.02 4.64 4.37 4.81 0.79", "In 30 (5 O) 3.10 281 289 285 303 0.62", "O 144 (In3) 3.23 4.68 4.75 4.32 5.04 0.81", "Ga 56 (5 O) 3.44 -14.6 19.1 19.3 19.5 0.65", "O 103 (In2Ga2, was InGa2) 3.56 -5.60 -3.88 -3.80 -3.92 0.49", "Ga 69 (5 O, was 4 O) 3.68 -12.6 18.3 18.2 18.8 0.92", "O 135 (In4, was In5) 3.68 1.75 1.72 1.65 1.79 0.65", "O 140 (InGa3, was InGa2) 3.71 5.14 5.18 4.88 5.35 0.14", "In 34 (6 O) 3.73 -284 233 233 244 0.31", "O 130 (In2Ga, was InGa2) 3.84 3.89 4.90 4.60 5.13 0.44"]}, "run_times": ["r²SCAN ground state, with core levels and field gradients, in VASP, 2 runs (180 atoms): 792 to 1,024 s each on 16 vCPUs (AMD EPYC, Intel Xeon).", "LAK ground state, with core levels and field gradients, in VASP (180 atoms): 854 s on 16 vCPUs (AMD EPYC).", "HSE06 ground state, with core levels and field gradients, in VASP (180 atoms): 3,367 s on 16 vCPUs (AMD EPYC)."]}